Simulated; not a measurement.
{"formula": "Ba2CaSnSe4", "space_group": "P2/m", "property": "effective masses", "method": {"name": "r²SCAN+rVV10 without spin–orbit coupling or phonons, as the bare bands' conductivity masses, averaged over each edge's carriers at 300 K", "program": "The DFT code and BoltzTraP2 26.3.1", "known_error": "In our tests against HSE06 with spin–orbit coupling, r²SCAN's mean masses were 8% off for the electrons of 12 semiconductors and 13% off for the holes of nine, which were mostly too light."}, "notes": ["A carrier's mass is the harmonic mean over directions.", "The distance to the next band is the least at one k-point, among the states within 0.1 eV of the edge.", "Coordinates of k are in the reciprocal axes of the conventional cell.", "The remaining notes are on the crystal's structure and ground state.", "The gap in r²SCAN+rVV10 is typically 20 to 30% too narrow, by our tests."], "caution": "Some of these results are doubtful; see the notes after them.", "structure": {"cell": {"a": 7.681, "b": 4.445, "c": 7.739, "beta": 109.38}, "sites": [["Ba", "1a", 0, 0, 0], ["Ba", "1f", 0, 0.5, 0.5], ["Ca", "1e", 0.5, 0.5, 0], ["Sn", "1g", 0.5, 0, 0.5], ["Se", "2m", 0.2748, 0, 0.7617], ["Se", "2n", 0.2724, 0.5, 0.2532]], "relaxed_in": "r²SCAN+rVV10", "starting_structure": "a calculated one from the Alexandria database"}, "values": {"electron_mass_mₑ": 0.45, "electron_masses_by_direction_mₑ": {"along b": 0.39, "along [101]": 0.4, "along [10−1]": 0.64}, "electron_density_of_states_mass_mₑ": 0.75, "effective_density_of_conduction_states_at_300_K_per_cm3": 1.6e+19, "conduction_bottom_at": "Γ", "distance_to_the_next_conduction_band_eV": 0.0, "hole_mass_mₑ": 0.69, "hole_masses_by_direction_mₑ": {"at 6° from the normal to the ab plane": 0.44, "along b": 0.92, "at 6° from a": 1.0}, "hole_density_of_states_mass_mₑ": 1.0, "effective_density_of_valence_states_at_300_K_per_cm3": 2.7e+19, "valence_top_at": "zone-boundary point k = (0.5, 0.5, 0)", "distance_to_the_next_valence_band_eV": 1.02}, "ground_state": {"method": "r²SCAN+rVV10", "program": "dft", "energy_above_hull_meV_per_atom": 75, "magnetic_order": "none"}, "notes_on_the_results": {"notes": ["HSE06 puts the valence top at zone-boundary point k = (0, 0, 0.5), so the holes' masses may differ from these."]}, "run_times": {"this_property": ["r²SCAN+rVV10 single point with band energies, 5 runs (8 atoms, 36 k-points): from 10 s (bands at 72 k-points) to 17 s (bands at 320 k-points) on 16 vCPUs (AMD EPYC), summing to 67 s.", "r²SCAN+rVV10 single point with band energies (8 atoms, 36 k-points, bands at 53 k-points): 13 s on 4 vCPUs (AMD EPYC).", "BoltzTraP2, band interpolation and Boltzmann transport (8 atoms, 3 bands, 636 irreducible k-points): 26 s on 4 vCPUs (AMD EPYC).", "Together these used 20 vCPU-minutes."]}}